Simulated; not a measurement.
{"formula": "Sc8FeAl2", "space_group": "C2/m", "property": "Bader charges", "method": {"name": "r²SCAN, with Bader's analysis of the density", "program": "our DFT code", "known_error": "In our tests on over 100 crystals, our DFT code's and VASP's mean charges of an element differed by 0.01 e in the median, and by about 0.3 e at most, in perchlorates, where our DFT code's match a calculation with all the electrons."}, "notes": ["Sites are numbered by element in the order of the structure's list, and are given only where an element's atoms differ by 0.05 e or more.", "A Bader charge is not an oxidation state: in a salt it's usually smaller, and in an alloy it also counts how the atoms share the space.", "Our own script averages the atoms' charges, and gives any maximum of the density on a bond between two like atoms of a non-metal or metalloid to those atoms.", "Electrons between the atoms, as in an electride, count as an atom's unless the density has a maximum there.", "The remaining notes are on the crystal's structure and ground state.", "r²SCAN puts the magnetic metals Cr, Fe and Co too low in energy beside many of their compounds, so one that has been made can seem unstable, most of all where that element is among its competing phases.", "r²SCAN can give a metal moments that are too large, or that the real one lacks, and can choose the wrong order."], "caution": "The crystal's structure or ground state is in some doubt; see the notes after the results.", "values": {"mean_charges_e": {"Sc": 0.91, "Fe": -2.52, "Al": -2.36}, "charges_of_unlike_sites_e": {"Sc1": 0.82, "Sc2": 1.07, "Sc3": 0.8, "Sc4": 0.94}, "mean_basin_volumes_Å3": {"Sc": 16.9, "Fe": 30.3, "Al": 35.1}}, "structure": {"cell": {"a": 16.169, "b": 4.725, "c": 6.207, "beta": 96.48}, "sites": [["Sc", "4i", 0.0895, 0, 0.3913], ["Sc", "4i", 0.1597, 0, 0.9159], ["Sc", "4i", 0.2849, 0, 0.373], ["Sc", "4i", 0.4717, 0, 0.2208], ["Fe", "2a", 0, 0, 0], ["Al", "4i", 0.3406, 0, 0.8296]], "relaxed_in": "r²SCAN", "starting_structure": "a calculated one from the Alexandria database"}, "ground_state": {"method": "r²SCAN", "program": "our DFT code", "energy_above_hull_meV_per_atom": 84, "magnetic_order": "ferrimagnetic", "kind_of_order_is_decided_in_this_method": false}, "notes_on_the_results": {"notes": ["The remaining notes are on the crystal's structure and ground state.", "The magnetic order is undecided, since the lowest states are too close to rank with confidence."]}, "run_times": {"this_property": ["Our DFT code, r²SCAN single point with Bader charges (11 atoms, 392 k-points, spin-polarised): 71 s on 16 vCPUs (Intel Xeon)."]}}